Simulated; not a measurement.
{"material": "amorphous Hf₄₅Si₂₈Mg₁₈Ti₉ oxide", "family": "amorphous high-κ oxides", "design": {"base": "Hf", "second": "Ti", "second_percent": 9, "third": "Si", "third_percent": 28, "fourth": "Mg", "fourth_percent": 18, "nitrogen": 0}, "nominal_atomic_percent": {"Hf": 15.96, "Mg": 6.38, "O": 64.54, "Si": 9.93, "Ti": 3.19}, "method": "One cell of this glass, which learned potentials quenched from the melt and DFT then relaxed. One cell's values scatter about the glass's. Springs kept the hot anions from pairing. So fast a quench leaves more disorder than a real glass has, and the composition may really crystallise or unmix. VASP then calculated the cells in r²SCAN+rVV10 at one k-point, without spin. A learned potential proposes how the ions follow a strain or a field, and directions in which it slides are pinned. That can leave one cell's modulus a fifth too high. The moduli are Voigt's averages, an upper bound. Neighbours are counted within 1.32 times the cation's usual distance to its three nearest anions, and their means are over the cations. The mean bond length averages each kind of bond's median. The formation energy is from the elements' crystals and molecules, with no correction. The electrons' responses are plain r²SCAN's. The spectrum is of independent electrons on a finer mesh, with the empty bands raised by HSE06's shift. Tauc's line is fitted where α is 30,000 to 200,000 per cm, and no gap is given where it ends well below the cells' lowest transitions. The index is at 633 nm, from ε∞ in a finite field, with that spectrum's dispersion.", "check_against_measurements": {"summary": "Against measurements on dense films and bulk glasses of oxides and oxynitrides, this method's mean error, and its root-mean-square error in a change, were: density 1% low and 5% (45 cases); Young's modulus 18% low and 21% (29 cases); index 1% high and 3% (34 cases); dielectric constant κ 3% low and 37% (76 cases); Tauc gap 13% low and 23% (31 cases, and 1 with no value). Over amorphous materials of all sorts, they were 1% high and 2% for 50 bond lengths, and 1% high and 13% for 53 coordination numbers. No formation energy or thermal conductivity was compared.", "properties": {"density": {"bar": "met", "least_change_taken_as_resolved": "12%"}, "Young's modulus": {"bar": "missed, with an error in a change of 21% (23% among films), against a bar of 11% and 64% for predicting no change", "least_change_taken_as_resolved": "26%"}, "refractive index": {"bar": "missed, with an error in a change of 4.1% among films, against a bar of 3.5% and 19% for predicting no change", "least_change_taken_as_resolved": "7%"}, "dielectric constant κ": {"bar": "missed, with an error in a change of 37% (45% among films), against a bar of 15% and 90% for predicting no change", "least_change_taken_as_resolved": "57%"}, "Tauc gap": {"bar": "missed, with an error in a change of 23%, against a bar of 9% and 39% for predicting no change", "least_change_taken_as_resolved": "26%"}, "mean bond length": {"bar": "missed, with an error in a change of 2.7% among films, against a bar of 2% and 22% for predicting no change", "least_change_taken_as_resolved": "4%"}, "mean coordination number": {"bar": "missed, with an error in a change of 13% (15% among films), against a bar of 10% and 69% for predicting no change", "least_change_taken_as_resolved": "17%"}}}, "atoms_in_the_cell": {"Hf": 16, "Mg": 7, "O": 65, "Si": 10, "Ti": 3}, "density_g_per_cm3": 6.13, "youngs_modulus_gpa": 125.788, "mean_coordination": 5.194, "mean_bond_length_angstrom": 1.967, "formation_energy_ev_per_atom": -3.362, "bulk_modulus_gpa": 100.229, "shear_modulus_gpa": 48.724, "failures": [], "structure_from_the_learned_potential": {"cubic_cell_side_angstrom": 10.688, "positions_angstrom": {"Hf": [[0.945, 6.011, 5.986], [9.662, 8.4, 5.166], [3.285, 2.951, 9.995], [7.298, 7.88, 1.387], [7.617, 0.643, 6.024], [2.059, 5.593, 2.027], [5.279, 8.346, 8.933], [6.516, 6.6, 6.322], [1.066, 2.099, 2.972], [6.054, 0.375, 0.346], [8.829, 3.528, 6.383], [9.609, 5.351, 2.991], [0.53, 0.39, 6.336], [5.422, 9.776, 3.382], [6.16, 3.72, 8.199], [1.324, 3.254, 7.263]], "Mg": [[4.555, 5.947, 0.105], [8.67, 10.558, 2.794], [5.706, 3.458, 1.135], [3.977, 4.666, 5.17], [7.174, 3.715, 3.873], [3.422, 8.615, 6.195], [2.97, 0.501, 1.017]], "O": [[9.738, 2.974, 0.095], [5.804, 7.681, 2.971], [5.357, 10.217, 9.433], [1.925, 0.141, 2.677], [4.052, 6.657, 9.019], [5.188, 7.995, 6.839], [1.059, 7.183, 9.229], [4.805, 5.139, 7.025], [0.997, 8.841, 0.542], [10.526, 4.67, 6.903], [3.544, 10.205, 7.372], [5.796, 0.346, 6.618], [2.105, 4.408, 5.702], [1.617, 7.828, 2.831], [7.995, 2.271, 4.988], [4.58, 10.258, 1.653], [7.318, 4.809, 6.849], [5.603, 2.882, 3.062], [7.913, 7.676, 5.534], [5.878, 5.521, 4.504], [7.21, 2.118, 0.8], [7.813, 10.565, 10.021], [6.98, 9.88, 1.85], [1.431, 1.965, 0.895], [10.6, 7.614, 6.908], [4.493, 0.659, 4.272], [2.709, 6.773, 6.754], [0.167, 6.296, 1.499], [10.132, 9.29, 3.402], [9.497, 1.58, 2.243], [7.479, 2.327, 7.514], [2.964, 2.67, 3.365], [8.318, 3.989, 2.139], [8.716, 7.159, 2.698], [6.911, 6.994, 8.423], [8.163, 6.662, 0.132], [2.795, 0.799, 9.716], [10.377, 0.498, 10.184], [0.368, 1.354, 4.589], [4.528, 1.905, 0.52], [7.499, 4.545, 9.439], [1.315, 9.336, 5.393], [10.274, 2.124, 7.025], [1.149, 2.729, 9.241], [2.26, 1.615, 6.605], [9.397, 6.245, 8.648], [4.591, 2.813, 5.467], [3.005, 8.918, 9.52], [2.829, 6.928, 0.621], [3.614, 5.835, 3.433], [9.198, 9.148, 0.954], [7.241, 10.356, 4.299], [2.623, 4.526, 8.37], [3.746, 8.88, 4.271], [5.628, 5.415, 1.75], [0.681, 4.202, 2.886], [2.884, 4.352, 0.761], [5.723, 7.722, 0.091], [5.004, 4.141, 9.915], [4.511, 2.339, 8.163], [8.804, 4.651, 4.66], [9.336, 10.179, 6.197], [9.598, 8.864, 9.064], [10.651, 6.646, 4.437], [1.085, 10.192, 8.081]], "Si": [[8.679, 2.623, 1.286], [5.213, 6.148, 3.124], [3.51, 5.773, 7.817], [7.963, 6.076, 9.359], [10.33, 7.546, 8.526], [9.274, 9.987, 10.196], [1.987, 7.915, 10.354], [4.411, 2.227, 3.925], [0.291, 1.981, 10.413], [2.559, 10.3, 8.68]], "Ti": [[4.269, 1.269, 6.709], [2.053, 9.343, 3.691], [10.595, 8.111, 1.907]]}}, "structure_relaxed_by_dft": {"cubic_cell_side_angstrom": 10.675, "positions_angstrom": {"Hf": [[0.943, 6.005, 5.97], [9.623, 8.368, 5.121], [3.27, 2.947, 9.977], [7.298, 7.889, 1.39], [7.63, 0.647, 6.054], [2.053, 5.589, 2.028], [5.256, 8.344, 8.93], [6.494, 6.581, 6.344], [1.056, 2.103, 2.959], [6.048, 0.378, 0.354], [8.82, 3.528, 6.381], [9.593, 5.357, 2.978], [0.532, 0.364, 6.322], [5.436, 9.768, 3.397], [6.147, 3.702, 8.193], [1.32, 3.239, 7.235]], "Mg": [[4.554, 5.942, 0.112], [8.661, 10.585, 2.818], [5.682, 3.454, 1.136], [3.977, 4.661, 5.17], [7.174, 3.697, 3.876], [3.397, 8.599, 6.19], [2.981, 0.508, 1.017]], "O": [[9.719, 2.983, 0.067], [5.804, 7.68, 2.971], [5.332, 10.218, 9.43], [1.93, 0.157, 2.663], [4.043, 6.644, 9.022], [5.161, 7.978, 6.843], [1.062, 7.179, 9.198], [4.799, 5.126, 7.028], [1.0, 8.846, 0.529], [10.517, 4.661, 6.889], [3.546, 10.184, 7.366], [5.797, 0.335, 6.607], [2.104, 4.398, 5.686], [1.63, 7.838, 2.824], [7.99, 2.26, 4.987], [4.583, 10.253, 1.672], [7.297, 4.784, 6.842], [5.61, 2.855, 3.06], [7.887, 7.644, 5.535], [5.861, 5.516, 4.512], [7.197, 2.124, 0.789], [7.795, 10.546, 10.008], [6.988, 9.889, 1.863], [1.431, 1.974, 0.885], [10.574, 7.6, 6.873], [4.463, 0.65, 4.288], [2.698, 6.758, 6.755], [0.161, 6.316, 1.505], [10.114, 9.305, 3.385], [9.494, 1.601, 2.227], [7.479, 2.305, 7.509], [2.959, 2.674, 3.361], [8.303, 3.998, 2.13], [8.697, 7.179, 2.73], [6.895, 6.974, 8.43], [8.157, 6.641, 0.156], [2.782, 0.798, 9.708], [10.364, 0.498, 10.163], [0.369, 1.337, 4.573], [4.518, 1.902, 0.521], [7.491, 4.525, 9.428], [1.338, 9.316, 5.378], [10.261, 2.103, 6.996], [1.152, 2.717, 9.21], [2.259, 1.594, 6.591], [9.385, 6.235, 8.636], [4.598, 2.817, 5.463], [3.019, 8.902, 9.512], [2.816, 6.918, 0.622], [3.6, 5.846, 3.434], [9.187, 9.125, 0.938], [7.238, 10.352, 4.314], [2.619, 4.502, 8.357], [3.768, 8.859, 4.274], [5.613, 5.408, 1.758], [0.668, 4.205, 2.873], [2.887, 4.348, 0.767], [5.718, 7.726, 0.102], [4.998, 4.137, 9.903], [4.506, 2.326, 8.145], [8.804, 4.642, 4.655], [9.335, 10.136, 6.174], [9.577, 8.855, 9.034], [10.648, 6.635, 4.409], [1.087, 10.152, 8.068]], "Si": [[8.665, 2.64, 1.265], [5.204, 6.152, 3.131], [3.501, 5.762, 7.82], [7.956, 6.058, 9.365], [10.314, 7.54, 8.494], [9.263, 9.974, 10.175], [1.985, 7.904, 10.332], [4.404, 2.219, 3.924], [0.288, 1.984, 10.386], [2.56, 10.284, 8.673]], "Ti": [[4.268, 1.252, 6.691], [2.088, 9.347, 3.684], [10.591, 8.133, 1.904]]}}, "run_times": ["melt and quench on the learned potential PET-MAD-S 1.6, 6 runs (99 to 102 atoms): 6,071 to 7,153 s each on 4 vCPUs (AMD EPYC).", "r²SCAN+rVV10 relaxation in VASP, 6 runs (99 to 102 atoms): 439 to 890 s each on 16 vCPUs (AMD EPYC, Intel Xeon).", "r²SCAN response to a field in VASP, 4 runs (99 to 102 atoms): 1,162 to 1,706 s each on 16 vCPUs (AMD EPYC).", "r²SCAN+rVV10 force constants in VASP, 4 runs (99 to 102 atoms): 535 to 896 s each on 16 vCPUs (AMD EPYC, Intel Xeon).", "r²SCAN+rVV10 elastic constants in VASP, 6 runs (99 to 102 atoms): 826 to 1,678 s each on 16 vCPUs (AMD EPYC, Intel Xeon).", "HSE06 levels in VASP, 4 runs (99 to 102 atoms): 123 to 163 s each on 16 vCPUs (AMD EPYC, Intel Xeon).", "r²SCAN optical spectrum in VASP, 4 runs (99 to 102 atoms): 444 to 852 s each on 16 vCPUs (AMD EPYC, Intel Xeon)."]}